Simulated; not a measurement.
{"formula": "Cu4Hf7S16", "space_group": "R3m", "property": "band gap under pressure", "method": {"name": "r²SCAN, from cells of slightly less and more volume with the shape and atoms relaxed, at 0 K", "program": "dft", "known_error": "In our tests of r²SCAN on nine mostly stiff crystals without moments, the gap's dE/d ln V was on average 1.0 eV from the measured one and its dE/dP 7 meV per GPa, though a soft crystal's error per GPa can be many times that."}, "notes": ["The slopes leave out spin–orbit coupling, which can change them.", "The remaining notes are on the crystal's structure and ground state.", "r²SCAN puts Cu's and Ag's filled d levels too high, so such a compound's gap is typically 0.6 to 1.1 eV too narrow, and can close."], "caution": "Some of these results are doubtful; see the notes after them.", "structure": {"cell": {"a": 7.366, "c": 35.621}, "sites": [["Cu", "3a", 0, 0, 0], ["Cu", "3a", 0, 0, 0.1188], ["Cu", "3a", 0, 0, 0.287], ["Cu", "3a", 0, 0, 0.6202], ["Hf", "3a", 0, 0, 0.81], ["Hf", "9b", 0.1614, 0.8386, 0.3892], ["Hf", "9b", 0.1675, 0.8325, 0.8927], ["S", "3a", 0, 0, 0.1845], ["S", "3a", 0, 0, 0.4305], ["S", "3a", 0, 0, 0.6841], ["S", "3a", 0, 0, 0.9334], ["S", "9b", 0.1601, 0.8399, 0.7656], ["S", "9b", 0.1677, 0.8323, 0.2634], ["S", "9b", 0.1705, 0.8295, 0.0176], ["S", "9b", 0.1742, 0.8258, 0.5175]], "relaxed_in": "r²SCAN", "starting_structure": "a guess, made by putting other elements into another crystal's structure, and relaxing or resizing it with learned potentials"}, "values": {"gap_slope_with_pressure_meV_per_GPa": -34.4, "gap_slope_with_log_volume_eV": 2.38, "least_direct_gap_slope_with_log_volume_eV": 2.38, "hydrostatic_bulk_modulus_GPa": 69.2}, "ground_state": {"method": "r²SCAN", "program": "dft", "energy_above_hull_meV_per_atom": 0, "band_gap_eV": 0.55, "band_gap_with_spin_orbit_eV": 0.54, "magnetic_order": "none"}, "notes_on_the_results": {"notes": ["With 2% less and more volume (steps of 0.02 in ln V), and the shape and atoms relaxed, the pressure changes by +1.46 and −1.31 GPa, which is a bulk modulus of 69.2 GPa. Each 1% of volume changes a by 0.29% and c by 0.41%.", "The r²SCAN gap changes by −48 meV when squeezed and by +47 meV when stretched, so dE/d ln V is 2.38 eV and dE/dP is −34.4 meV per GPa.", "The gap stays direct, so the least direct gap has nearly the same slope.", "Its elastic constants didn't settle whether the structure is mechanically stable, and these results are for it with its symmetry kept."]}, "run_times": {"this_property": ["r²SCAN relaxation in a fixed cell, 5 runs (27 atoms, 108 k-points): from 31 s (3 steps) to 2.0 min (6 steps) on 16 vCPUs, summing to 5.0 min.", "r²SCAN single point with band energies, 3 runs (27 atoms, 49 k-points, bands at 8 k-points): 10 to 15 s each on 16 vCPUs (AMD EPYC), summing to 39 s.", "Together these used 91 vCPU-minutes."]}}